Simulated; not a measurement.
{"material": "Lu3SnC", "space_group": "Pm-3m (221)", "method": "Plane-wave PAW DFT in our DFT code, on a perfect, fully ordered crystal, which may really be disordered, or stable only at another pressure or temperature. The main method, r²SCAN, relaxed it at 0 K within its space group, and searched its primitive cell for a lower electronic or magnetic state. Its Fermi surface is in r²SCAN, PBEsol, LAK (the meta-GGA of Lebeda, Aschebrock and Kümmel), HSE06 and r²SCAN with spin–orbit coupling, all from that structure and any moments, with no further search. Spin–orbit coupling is left out unless it's named. The interpolated bands were cut into sheets at a row of energies, for a thermal mean at 295 K, and Chambers's formula was summed over the electrons' semiclassical orbits on them, without magnetic breakdown. Except in any section on phonons, the scattering isn't calculated. Every state is assumed to have either the same mean free path λ or the same relaxation time, whose size then cancels from the weak-field Hall coefficient.", "definitions": "The Hall tensor R is that of E = (R B) × J, and is negative for electrons. Its mean is a third of its trace. The Hall density is 1/|eR|, from that mean, and counts the carriers only for a single round pocket. ρλ is the resistivity times an equal path, and its mean is that of the mean conductivity. The Hall mobility is the size of the mean R over the mean resistivity, so in an anisotropic metal it mixes directions. It's left out where the anisotropy is extreme, or puts it above the mobility for every choice of axes. The ballistic conductance is per area of the named plane. x lies along a, y in the plane of a and b, and z at right angles to both.", "tests": "Our tests, as shares of a Hall tensor's largest component (or of 0.5e-10 m³/C, if that is more), for assumed scattering: in the main method, finer meshes and sheets moved about 4,000 metals' tensors at 0 K by a median 0.3%, about one in 100 by over 10%, and the worst by 56%. Our own sum over the triangles stands in for the orbits where the usual sheets failed, where ρλ differs over tenfold between directions, or where the tensors at 0 and 295 K lie very far apart. In PBEsol, VASP with BoltzTraP2 repeated 131 cells of up to 8 atoms within a median 2.5% for equal paths and 5% for equal times, though a tenth were over about 20% off, and the worst 73%. The finer settings moved the mean transverse magnetoresistance at 100 T nm by a median 0.3% of itself and up to 20%, where it's over 0.001%. HSE06's k-mesh is twice as coarse as the others', and neither it nor the phonons' meshes were tested.", "lab_check": "Our Hall coefficients missed their lab check, which was fixed beforehand for equal paths. In 15 nonmagnetic compounds at room temperature, two of them silicides and none an aluminide, the main method's differed from the measured ones by a median 59%, with one sign wrong, and 5 of 14 elements' signs were wrong too. For equal times the compounds' differed by 57%, with no sign wrong. With the phonons' own scattering they differed by 39%, with no sign wrong, in the 14 that gave a value. Most of the measurements are of films or were read off figures, and three doubtful ones were left out. Other studies of three of our worst misses, which we looked for only afterwards, differ from those used by up to tenfold and lie nearer to ours, so these figures may overstate our errors up to twofold.", "series": ["Crystals in Pm-3m with 1 C, 1 Sn and 3 X in the primitive cell: Hall coefficients"], "doubts": ["Some of these results are doubtful; see the notes after them."], "with_the_phonons'_scattering": "Its phonons weren't calculated, so its stability is unchecked too.", "Hall_coefficient_at_295_K_for_assumed_scattering_1e-10_m3_C": {"r²SCAN": {"equal_mean_free_paths": -6.42, "equal_relaxation_times": -6.95}, "PBEsol": {"equal_mean_free_paths": -6.79, "equal_relaxation_times": -7.26}, "LAK": {"equal_mean_free_paths": -6.58, "equal_relaxation_times": -6.63}, "HSE06": {"equal_mean_free_paths": -6.81, "equal_relaxation_times": -8.05}, "r²SCAN with spin–orbit coupling": {"equal_mean_free_paths": -6.43, "equal_relaxation_times": -6.83}}, "its_mean_for_equal_paths": {"sign": "All 5 methods with a value have it negative, though they share that assumption.", "range_across_methods_1e-10_m3_C": 0.39, "as_percent_of_their_mean_size": 5.9}, "from_that_mean": {"r²SCAN": {"sign": "as of electrons", "Hall_density_1e22_per_cm3": 0.972, "Hall_density_per_atom": 0.205, "Hall_mobility_for_each_nm_of_path_cm2_V_s": 3.11}, "PBEsol": {"sign": "as of electrons", "Hall_density_1e22_per_cm3": 0.92, "Hall_density_per_atom": 0.194, "Hall_mobility_for_each_nm_of_path_cm2_V_s": 3.3}, "LAK": {"sign": "as of electrons", "Hall_density_1e22_per_cm3": 0.948, "Hall_density_per_atom": 0.2, "Hall_mobility_for_each_nm_of_path_cm2_V_s": 3.1}, "HSE06": {"sign": "as of electrons", "Hall_density_1e22_per_cm3": 0.916, "Hall_density_per_atom": 0.193, "Hall_mobility_for_each_nm_of_path_cm2_V_s": 3.38}, "r²SCAN with spin–orbit coupling": {"sign": "as of electrons", "Hall_density_1e22_per_cm3": 0.97, "Hall_density_per_atom": 0.205, "Hall_mobility_for_each_nm_of_path_cm2_V_s": 3.11}}, "by_band_in_r²SCAN_for_equal_paths": {"about": "The bands near the Fermi level, upwards in energy, but for those with next to no part. Two that a screw axis sticks together on a face of the zone count as one.", "bands": [{"percent_of_the_conductivity": 51.9, "part_of_the_mean_Hall_coefficient_1e-10_m3_C": -2.1}, {"percent_of_the_conductivity": 43.6, "part_of_the_mean_Hall_coefficient_1e-10_m3_C": -2.25}, {"percent_of_the_conductivity": 4.5, "part_of_the_mean_Hall_coefficient_1e-10_m3_C": -2.07}]}, "magnetoresistance": {"about": "The rise of the resistivity in a field, in % and to no finer than 0.001, for equal paths. It depends only on the field times the path. A mean is over fields and currents along x, y and z. These values have no lab check.", "transverse_mean": {"r²SCAN": {"100 T nm": 0.42, "1000 T nm": 16.0}, "PBEsol": {"100 T nm": 0.53, "1000 T nm": 15.0}, "LAK": {"100 T nm": 0.42, "1000 T nm": 16.0}, "HSE06": {"100 T nm": 0.4, "1000 T nm": 17.0}, "r²SCAN with spin–orbit coupling": {"100 T nm": 0.41, "1000 T nm": 16.0}}, "longitudinal_mean": {"r²SCAN": {"100 T nm": 0.062, "1000 T nm": 2.1}, "PBEsol": {"100 T nm": 0.1, "1000 T nm": 1.9}, "LAK": {"100 T nm": 0.067, "1000 T nm": 2.2}, "HSE06": {"100 T nm": 0.061, "1000 T nm": 2.1}, "r²SCAN with spin–orbit coupling": {"100 T nm": 0.058, "1000 T nm": 2.1}}}, "Fermi_surface": {"r²SCAN": {"rho_lambda_1e-16_ohm_m2": 20.6, "mean_speed_1e5_m_s": 5.0, "ballistic_conductance_1e15_S_m2": {"(001)": 0.389, "(110)": 0.35, "(111)": 0.347}}, "PBEsol": {"rho_lambda_1e-16_ohm_m2": 20.6, "mean_speed_1e5_m_s": 4.81, "ballistic_conductance_1e15_S_m2": {"(001)": 0.386, "(110)": 0.354, "(111)": 0.351}}, "LAK": {"rho_lambda_1e-16_ohm_m2": 21.2, "mean_speed_1e5_m_s": 5.18, "ballistic_conductance_1e15_S_m2": {"(001)": 0.379, "(110)": 0.338, "(111)": 0.335}}, "HSE06": {"rho_lambda_1e-16_ohm_m2": 20.1, "mean_speed_1e5_m_s": 5.66, "ballistic_conductance_1e15_S_m2": {"(001)": 0.399, "(110)": 0.358, "(111)": 0.355}}, "r²SCAN with spin–orbit coupling": {"rho_lambda_1e-16_ohm_m2": 20.7, "mean_speed_1e5_m_s": 4.92, "ballistic_conductance_1e15_S_m2": {"(001)": 0.389, "(110)": 0.348, "(111)": 0.345}}}, "at_0_K": {"Hall_coefficient_1e-10_m3_C": {"r²SCAN": {"equal_mean_free_paths": -6.31, "equal_relaxation_times": -6.92}}, "largest_change_of_a_component_with_finer_meshes_and_sheets_in_r²SCAN": {"equal_mean_free_paths": {"1e-10_m3_C": 0.005, "percent_of_the_largest_component": 0.1}, "equal_relaxation_times": {"1e-10_m3_C": 0.006, "percent_of_the_largest_component": 0.1}}}, "copper_calculated_likewise": {"Hall_coefficient_at_295_K_1e-10_m3_C": {"with_the_phonons'_scattering": {"r²SCAN": -0.399, "PBEsol": -0.389, "RPBE": -0.477}, "equal_mean_free_paths": {"r²SCAN": -0.357, "PBEsol": -0.358, "LAK": -0.35, "HSE06": -0.375}, "equal_relaxation_times": {"r²SCAN": -0.452, "PBEsol": -0.453, "LAK": -0.444, "HSE06": -0.472}}, "transverse_magnetoresistance_at_100_T_nm_percent": {"r²SCAN": 0.027, "PBEsol": 0.027, "LAK": 0.027, "HSE06": 0.028}}, "structure_in_r²SCAN": {"conventional_cell": {"lengths_A": [4.726, 4.726, 4.726], "angles_deg": [90.0, 90.0, 90.0]}, "primitive_vectors_A": [[4.726, 0.0, 0.0], [0.0, 4.726, 0.0], [0.0, 0.0, 4.726]], "fractional_sites": [["Lu", 0.0, 0.5, 0.5], ["Lu", 0.5, 0.0, 0.5], ["Lu", 0.5, 0.5, 0.0], ["Sn", 0.0, 0.0, 0.0], ["C", 0.5, 0.5, 0.5]]}, "notes_on_the_results": {"doubts": ["In HSE06 the program warned of a possible lower state, with a gap or unpaired spins, though true metals can get that warning too. None was searched for."]}, "run_times": ["r²SCAN relaxation of the crystal, with a search for lower electronic states, in our DFT code (5 atoms): 36 s on 32 vCPUs (Intel Xeon).", "r²SCAN Fermi sheets at 295 K, with their orbits in a magnetic field, in our DFT code (5 atoms): 21 s on 16 vCPUs (Intel Xeon).", "r²SCAN Fermi sheets at 0 K, with their orbits in a magnetic field, in our DFT code, 2 runs (5 atoms): 14 to 29 s each on 16 vCPUs (Intel Xeon).", "PBEsol Fermi sheets at 295 K, with their orbits in a magnetic field, in our DFT code (5 atoms): 42 s on 16 vCPUs (Intel Xeon).", "LAK Fermi sheets at 295 K, with their orbits in a magnetic field, in our DFT code (5 atoms): 36 s on 16 vCPUs (Intel Xeon).", "HSE06 Fermi sheets at 295 K, with their orbits in a magnetic field, in our DFT code (5 atoms): 90 s on 16 vCPUs (Intel Xeon).", "r²SCAN with spin–orbit coupling Fermi sheets at 295 K, with their orbits in a magnetic field, in our DFT code (5 atoms): 43 s on 16 vCPUs (Intel Xeon)."]}